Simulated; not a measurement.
{"step": "CH3C(O)CHCCH2* → CH3C(O)CHCCH* + H*", "face": "ScSi(010)", "about": "Part of a network of reactions for the thermal atomic layer deposition of ScSi on itself. The slab was cut from the crystal at rev-vdW-DF2's lattice (a = 3.975, b = 9.870, c = 3.658 Å), and is 7.6 Å thick, with its lowest 50% of atoms held and Sc and Si outermost. In rev-vdW-DF2 it had the lowest surface energy of 26 endings of 9 low-index faces that aren't polar, each in its smallest cell, at chemical potentials midway between those of the film's equilibria with its two neighbouring solids. In rev-vdW-DF2's tests of this slab with Cl, CO and an adatom, a finer k-mesh than the energies' moved an energy of adsorption by up to 0.01 eV (0.6%), a wider cell (where the site was the same) by 0.007 eV (0.3%), and more held layers by 0.02 eV (1.1%), where the percentages are of those energies' mean size. Its low work function can bring the program's warning of density in the vacuum, but 7.5 Å more vacuum moved the energies of HN(CH₃)₂, CH₃ and Br by at most 0.001 eV (0.1% of their binding).", "method": "Plane-wave PAW DFT in our DFT code. rev-vdW-DF2 made the structures and vibrations, from starts that learned potentials proposed, and r²SCAN+rVV10, optB88-vdW and RPBE are single points on those structures. optB88-vdW is close kin to rev-vdW-DF2, so their agreement shows little, and RPBE has no dispersion, so it binds large fragments too weakly. A star marks what is adsorbed. Each fragment is alone in its cell on a clean face, where a film that grows is crowded and rough. Energies are electronic, with no zero-point energy unless they say so. The slab is Sc32Si32, with its lowest 32 atoms held, in a cell of 1.16 nm² by 25 Å, with a dipole correction. Its k-mesh is 2×2 shifted for structures and 3×3 for energies, which are extrapolated from a Gaussian smearing of 0.2 eV. Each energy had a search for lower electronic states. rev-vdW-DF2's also tested for a magnet, and the other methods have spin only where it found one. Wavenumbers are with the slab held still, so by the reduced mass the stretch of a bond to one of its atoms is too low, by up to about half where that atom is much the lighter. Reactants and products are each at their lowest found, and apart, from runs that aren't among those timed here. Free molecules and solids were relaxed in rev-vdW-DF2 too, in cells and meshes of their own, and each method has one cutoff for them and the slab. Atoms count as bonded within 1.22 times the sum of their covalent radii plus 0.1 Å, and hollows of different stacking aren't told apart.", "search": "The learned potential PET-MAD began 18 scans and 40 guesses with the bonds half made, and refined the lowest, which it also tried at 24 other places. Another learned potential climbed from 32 copies of the lowest tops. DFT tried 3 of the lowest paths, and a lower one may exist. Moves between sites and conformers are taken to be faster than the step. One calculator jumped between all these structures, which is the likely cause of any warning on its trajectory's energy.", "known_errors": ["Against 15 barriers of small molecules on Ru, Rh, Ir and NiAl, derived from measurements (three are those of functionals that match molecular beams, one of them RPBE), the mean absolute error was 0.41 eV (46% of the mean size) in rev-vdW-DF2, 0.50 (55%) in r²SCAN+rVV10, 0.35 (39%) in optB88-vdW and 0.16 (18%) in RPBE. On average rev-vdW-DF2 put the 7 from the gas 0.56 eV (77%) too low, the 5 splittings on the surface 0.29 eV (31%) too low and the 3 recombinations 0.28 eV (22%) too high. In rev-vdW-DF2, 29 differences between them of over 0.2 eV (0.87 on average) were 58% off, and 86% had the right sign. So rev-vdW-DF2 missed our pass mark (0.2 eV and 25%, with differences under 50% off and 85% right in sign). RPBE met it. Trends between faces are barely tested. No measured case had a halogen, a precursor or a large ligand, or was on Mo or a silicide.", "A random 162 steps were searched again on PET-MAD alone, about three times as hard and from another seed. In rev-vdW-DF2 its top was over 0.1 eV lower (about 14% of a typical barrier) in 24, and that much higher in 11. Only 10 of the lower ones were converged saddles that lead to the products, and those were at most 0.5 eV lower.", "As a test of the program alone, VASP made r²SCAN+rVV10 single points on the same structures for 1099 steps of smaller fragments without spin. Its barriers differed from our DFT code's by a mean 0.004 eV (0.6% of their mean size), and by at most 0.03."], "outcome": "The top is a saddle that was converged on DFT's forces, with a negative curvature along its mode. DFT relaxations from its two sides gave the structures before and after it. Those could stop at 0.05 eV/Å, so either may be a shelf and no true minimum.", "top_above_the_reactants_eV": {"rev-vdW-DF2": 0.91, "r²SCAN+rVV10": 0.96, "optB88-vdW": 0.93, "RPBE": 1.14, "range": "0.23 eV, 23% of their mean size (0.05 eV without RPBE)"}, "top_above_the_free_molecule_eV": {"rev-vdW-DF2": -2.8, "r²SCAN+rVV10": -2.99, "optB88-vdW": -2.92, "RPBE": -1.4, "range": "1.59 eV, 63% of their mean size (0.19 eV without RPBE)", "signs": "agree"}, "reaction_energy_eV": {"rev-vdW-DF2": -0.01, "r²SCAN+rVV10": -0.02, "optB88-vdW": -0.01, "RPBE": 0.17, "range": "0.19 eV, of values near zero (0.01 eV without RPBE)", "signs": "too near zero to tell"}, "rates": {"about": "By transition-state theory, at kT/h over the highest in free energy of the top and the two sides, with no tunnelling, diffusion or count of equivalent paths. Where two fragments meet, a constant is per site, and is to be multiplied by both coverages. The adsorbate's atoms vibrate harmonically on a rigid slab, with imaginary modes and those under 50 cm⁻¹ raised to that, which understates the entropy of what is loosely bound.", "°C": [200, 300, 400], "forward": {"rev-vdW-DF2_zero_point_change_to_the_top_eV": -0.18, "rev-vdW-DF2_prefactor_over_the_top_at_300_°C_per_s": "5.2e+12", "log10_rate_constant_per_s": {"rev-vdW-DF2": [4.9, 6.3, 7.3], "r²SCAN+rVV10": [4.3, 5.9, 6.9], "optB88-vdW": [4.7, 6.2, 7.2], "RPBE": [2.5, 4.3, 5.6], "range": [2.4, 2.0, 1.7], "range_without_RPBE": [0.6, 0.4, 0.4]}}, "backward": {"rev-vdW-DF2_zero_point_change_to_the_top_eV": -0.02, "rev-vdW-DF2_prefactor_over_the_top_at_300_°C_per_s": "1.3e+13", "log10_rate_constant_per_s": {"rev-vdW-DF2": [3.4, 5.1, 6.4], "r²SCAN+rVV10": [2.8, 4.6, 5.9], "optB88-vdW": [3.3, 5.0, 6.3], "RPBE": [2.9, 4.8, 6.0], "range": [0.6, 0.5, 0.5], "range_without_RPBE": [0.6, 0.5, 0.5]}}, "from_the_gas": {"about": "Of an ideal gas that is trapped at every collision, and then either leaves or takes this step, on 15 sites a nm².", "collisions_per_site_and_s_at_10_Pa": [8900.0, 8100.0, 7500.0], "log10_chance_per_collision": {"rev-vdW-DF2": [0.0, 0.0, 0.0], "r²SCAN+rVV10": [0.0, 0.0, 0.0], "optB88-vdW": [0.0, 0.0, 0.0], "RPBE": [0.0, 0.0, 0.0], "range": [0.0, 0.0, 0.0], "range_without_RPBE": [0.0, 0.0, 0.0]}}}, "in_rev-vdW-DF2": {"apart": {"CH3C(O)CHCCH2*": "C to 1 Sc (×2); H to 1 Sc; C to 2 Sc; O to 1 Sc", "CH3C(O)CHCCH*": "C to 2 Sc; C to 1 Sc and 1 Si; C to 1 Sc; O to 1 Sc", "H*": "H to 2 Sc"}, "along_the_path": {"before": {"eV_against_the_top_on_the_structures_mesh": -0.91, "parting_C1–H3_Å": 1.12, "bonded": "C to 2 Sc; C to 2 Sc and 1 Si; C to 1 Sc; O to 1 Sc"}, "top": {"eV_against_the_top_on_the_structures_mesh": 0.0, "parting_C1–H3_Å": 1.95, "bonded": "C to 2 Sc; H to 1 Sc; C to 2 Sc and 1 Si; C to 1 Sc; O to 1 Sc"}, "after": {"eV_against_the_top_on_the_structures_mesh": -0.66, "parting_C1–H3_Å": 3.68, "bonded": "C to 2 Sc; H to 2 Sc; C to 2 Sc and 1 Si; C to 1 Sc; O to 1 Sc"}}, "at_the_top": {"bonds_to_the_slab_Å": {"C1–Sc(s)": [2.29, 2.35], "H3–Sc(s)": [1.89], "C4–Si(s)": [1.96], "C4–Sc(s)": [2.5, 2.76], "C5–Sc(s)": [2.46], "O12–Sc(s)": [2.0]}, "own_bonds_Å": {"C1–C4": 1.4, "C4–C5": 1.49, "C5–C7": 1.39, "C7–C8": 1.5, "C7–O12": 1.31}, "bader_charge_e": -2.46, "bader_charges_e": {"C1": -0.48, "C4": -0.84, "C5": -0.24, "C7": 0.67, "C8": 0.02, "O12": -1.21}, "work_function_eV": {"clean": 2.93, "with_it": 3.48}, "d_band_centre_of_the_bonded_atoms_when_clean_eV": 1.38, "largest_move_of_a_slab_atom_Å": 0.32, "wavenumbers_cm-1": "603i 76 105 116 135 172 227 258 309 354 387 453 491 526 595 624 702 839 904 959 997 1011 1067 1160 1259 1331 1336 1356 1412 1416 1499 2937 2963 2989 2993 3034", "structure_Å": "C1 0.00 0.00 1.70; H2 -0.01 0.31 2.75; H3 -1.59 -1.04 2.14; C4 1.14 -0.68 1.24; C5 2.24 -1.17 2.12; H6 2.75 -0.42 2.74; C7 2.35 -2.49 2.53; C8 3.34 -2.93 3.57; H9 3.99 -2.10 3.90; H10 3.96 -3.74 3.16; H11 2.80 -3.34 4.43; O12 1.58 -3.43 2.05; Sc(s) 0.66 1.49 0.09; Sc(s) -1.59 -0.94 0.25; Si(s) 1.01 -1.12 -0.67; Sc(s) 3.62 -1.07 0.09; Sc(s) 1.19 -3.84 0.13"}}, "notes": ["No barrier was sought between the gas and its adsorbed state."], "run_times": ["a search for a fragment's poses with the learned potential PET-MAD (76 atoms): 662 s on 16 vCPUs (AMD EPYC).", "a search for a step's saddles with the learned potential PET-MAD (76 atoms): 712 s on 16 vCPUs (AMD EPYC).", "rev-vdW-DF2 search for a saddle and its ends in our DFT code, with the learned potential PET-MAD choosing the steps (76 atoms): 1,252 s on 16 vCPUs (Intel Xeon).", "rev-vdW-DF2 relaxation of a slab in our DFT code (64 atoms): 66 s on 16 vCPUs (Intel Xeon).", "rev-vdW-DF2 single point on a slab in our DFT code, with a search for lower electronic states, 3 runs (64 to 76 atoms): 26 to 686 s each on 16 vCPUs (AMD EPYC, Intel Xeon).", "r²SCAN+rVV10 single point on a slab in our DFT code, with a search for lower electronic states, 2 runs (64 to 76 atoms): 99 to 117 s each on 16 vCPUs (AMD EPYC).", "optB88-vdW single point on a slab in our DFT code, with a search for lower electronic states, 2 runs (64 to 76 atoms): 34 to 62 s each on 16 vCPUs (AMD EPYC).", "RPBE single point on a slab in our DFT code, with a search for lower electronic states, 2 runs (64 to 76 atoms): 34 to 48 s each on 16 vCPUs (AMD EPYC, Intel Xeon).", "searches for saddles and their ends with a learned potential, and not DFT (76 atoms): 20 s on one shared H100.", "rev-vdW-DF2 force constants of an adsorbate by finite differences in our DFT code, 2 runs (76 atoms): 426 to 1,630 s each on 16 vCPUs (AMD EPYC, Intel Xeon)."]}